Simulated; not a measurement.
{"formula": "LaRhO3", "space_group": "Pnma", "property": "the gap in a hybrid whose share of exact exchange follows the crystal's screening", "method": {"name": "a dielectric-dependent hybrid, starting from the crystal as relaxed in r²SCAN", "program": "dft", "run_in": "DD-r²SCANH with spin–orbit coupling", "in_general": "DD-r²SCANH is r²SCAN with a share 1/ε∞ of exact exchange at every range. Elements beyond Ni bring spin–orbit coupling, except beside some lanthanides. Zero-point motion, narrowing wide gaps by up to 1 eV, is omitted. Allowing for both, over 39 solids (Riemelmoser et al., 2026, Nat. Commun. 17, 8323) its mean error was 0.1 eV for gaps under 4.5 eV and 0.4 above. HSE06 rivals it only below 2 eV. The DFT code gives the permittivity and the levels, and our own scripts find the band edges among them.", "caveats": ["This hybrid has no fitted number, but its authors chose r²SCAN as its base by agreement with measured band gaps, and this crystal may have been among those compared."]}, "notes": ["The DFT code calculated the crystal as relaxed in r²SCAN, with no atom moved, in the dielectric-dependent hybrid DD-r²SCANH, which here is r²SCAN with 10.3% exact exchange at every range."], "structure": {"cell": {"a": 5.751, "b": 7.904, "c": 5.516}, "sites": [["La", "4c", 0.0616, 0.25, 0.4843], ["Rh", "4a", 0, 0, 0], ["O", "4c", 0.4759, 0.25, 0.5966], ["O", "8d", 0.2004, 0.5493, 0.6951]], "relaxed_in": "r²SCAN", "starting_structure": "a measured one from the Crystallography Open Database"}, "values": {"band_gap_by_DD-r²SCANH_in_eV": 1.74, "excess_of_the_least_direct_gap_over_the_band_gap_by_DD-r²SCANH_in_eV": 0, "electronic_permittivity_by_r²SCAN": 9.74}, "notes_on_the_results": {"notes": ["That share is the inverse of the electronic permittivity, which by perturbation theory in r²SCAN is 9.74, the mean of the principal values 9.48, 9.64 and 10.11.", "Band gap in DD-r²SCANH, with spin–orbit coupling: 1.74 eV, direct, at Γ. Without the coupling the band gap is 1.75 eV. The change that the coupling makes was found on a coarser k-mesh."]}, "run_times": {"this_calculation": ["r²SCAN DFPT permittivity and Born charges with their ground state (20 atoms, 96 k-points, further k-points of its own for the field's response): 54 s on 16 vCPUs (AMD EPYC).", "r²SCAN-based global hybrid single point, 2 runs (20 atoms): 31 s (24 k-points) and 78 s (64 k-points) on 16 vCPUs (AMD EPYC).", "r²SCAN-based global hybrid single point with band energies, 2 runs (20 atoms): 2.1 min (24 k-points, bands at 4 k-points) and 2.4 min (64 k-points, bands at 1 k-point) on 16 vCPUs (Intel Xeon).", "r²SCAN+SOC single point with band energies (20 atoms, 72 k-points, with a search for the band edges over many further k-points): 25 s on 16 vCPUs (AMD EPYC).", "r²SCAN-based global hybrid+SOC single point (20 atoms, 24 k-points): 10 min on 16 vCPUs (AMD EPYC).", "r²SCAN-based global hybrid+SOC single point with band energies (20 atoms, 24 k-points, bands at 1 k-point): 7.4 min on 32 vCPUs (AMD EPYC).", "Together these used 8.7 vCPU-hours."]}}